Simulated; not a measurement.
{"material": "amorphous SiO₂/largely crystalline HfO₂ with an oxide layer of 50% Mg and 50% Sm", "family": "dipole layers between amorphous silica and largely crystalline hafnia", "design": {"dopant": "Mg", "codopant": "Sm", "share": 50}, "added_cations_1e14_per_cm2": {"Mg": 3.63, "Sm": 3.63}, "method": "Learned potentials made this structure. NEP89 quenched the two films, and PET-MAD relaxed them, and then, with every mass set to 25 u, melted the middle of the stack at 5000 K, held it at 3200 K for 4.5 ps, cooled it to 1400 K in 9 ps and then to 100 K, and relaxed it. r²SCAN in our DFT code at 500 eV (PAW, Γ point, dipole correction) then relaxed it for up to 12 steps, towards 0.12 eV/Å. Atoms tagged 0 stayed where the potentials put them, and those tagged 2 moved as one body. The undoped stacks' and crystalline oxides' values were calculated beforehand in our DFT code, with the same PAW files. A threshold shift is the vacuum step of a blank, which is the same stack with a layer of HfO₂, less this stack's. The learned potential is poor for open 4f shells, so it melted Y in place of Sm, and only the DFT relaxation tells the two apart. There Sm is trivalent, with its 4f electrons held in the core, so their levels are left out of the gap.", "check_against_measurements": "This method missed its check: for six elements, differences between mean shifts were 0.32 V off, where 0.25 was allowed and predicting no change gives 0.44. That supports a large change's direction, and not its size. The other quantities are unchecked. No measured shift was compared for Sm.", "limits": "There is no silicon channel, gate metal or fixed charge, and the layer was put at the interface by hand. The potentials have no explicit long-range electrostatics. PET-MAD's energies favour large dipoles more than r²SCAN's do, so it probably exaggerates differences between layers. The slab's free faces can set its gap. The melt's height is fixed by an assumed volume for each oxide, which the added thickness mostly repeats.", "note": "This is one small glass. Its step scatters from glass to glass by 0.6 to 1.2 V, depending on the layer, so only the mean of many is a prediction. A state's shares are as our DFT code divides it among the atoms, and another division would give other shares.", "caution": "Some of these results are doubtful; see the notes after them.", "zero_of_the_shifts": "The blank only adds HfO₂ to HfO₂, which should shift nothing, yet its vacuum step lies 0.26 ± 0.05 V from that of the stack with no layer, for an unknown cause. So the zero of these shifts is unsure by about that much, and those from the blank were mostly more negative than the measured ones.", "threshold_shift_of_all_cells_V": {"mean": -0.436, "standard_error": 0.072, "cells": 128, "mean_from_the_stack_with_no_layer": -0.172}, "r2SCAN": {"vacuum_step_hafnia_less_silica_eV": -2.034, "slab_gap_eV": 3.656, "highest_filled_state_shares": {"Si": 0.04, "O": 0.94, "Hf": 0.0, "Sm": 0.01, "Mg": 0.0}, "lowest_empty_state_shares": {"Si": 0.0, "O": 0.4, "Hf": 0.6, "Sm": 0.0, "Mg": 0.0}, "threshold_shift_V": 0.06, "largest_force_left_eV_per_angstrom": 0.068, "dopants": {"Mg": {"effective_coordination_number": 4.21, "oxygen_bond_angstrom": 2.023, "share_of_its_oxygens_on_Si": 0.6, "share_of_its_oxygens_on_Hf": 0.73}, "Sm": {"effective_coordination_number": 5.07, "oxygen_bond_angstrom": 2.297, "share_of_its_oxygens_on_Si": 0.65, "share_of_its_oxygens_on_Hf": 0.53}}, "Si_O_Si_bridges": 39, "oxygens_on_one_Si": 19, "O_O_bonds": 0}, "structure_from_the_learned_potentials": {"cell_angstrom": [10.5, 10.5, 29.0], "elements": "Si Si O O O Si O Si Si O O Si O O Si O O O O O O Si O O Si Si Si Si O O O Si O O O O Si O Si O O O O O Si O O O Si O O Si O Si O O Si O O O Si O Si O O O O O Si O Si O O O O Hf O Hf O Hf O O Hf O Hf Hf O O Hf O O O Hf O Hf O Hf O O O Hf O Hf O Hf Hf O Hf O O O O O O O O O O O O Hf O O O O Hf Hf O O Hf O O O Hf Hf Hf O Hf O O Hf O O O O O Sm Sm O Mg O O O O Mg Mg O Mg O Sm Sm O", "tags": "011011000100011110110110101111011001110111111100100100111010000011000100212111112222122221121212211111221112212111212121221212121222212221112211111111111111111111", "positions_angstrom": [[5.265, 9.789, 6.436], [7.365, 5.882, 9.365], [4.006, 4.215, 13.47], [4.364, 3.748, 6.841], [8.405, 5.375, 10.574], [0.208, 3.479, 15.442], [2.082, 4.79, 7.492], [4.171, 7.804, 8.45], [0.012, 1.104, 7.163], [0.399, 9.517, 11.852], [4.382, 6.175, 8.169], [0.307, 8.926, 6.172], [2.952, 1.602, 7.646], [7.254, 10.339, 14.442], [6.285, 9.023, 14.619], [8.646, 1.752, 12.756], [4.932, 4.03, 10.959], [5.263, 8.869, 7.814], [10.014, 3.813, 11.694], [4.813, 9.302, 14.006], [6.665, 4.502, 8.962], [2.944, 7.482, 11.076], [1.824, 2.938, 9.367], [0.81, 10.486, 6.275], [4.056, 0.48, 16.664], [8.231, 9.89, 6.409], [0.053, 7.854, 11.109], [4.462, 5.091, 12.121], [1.616, 2.906, 16.134], [0.583, 1.527, 11.679], [0.596, 0.721, 8.661], [7.052, 1.997, 12.277], [0.353, 2.597, 13.993], [3.448, 6.298, 5.8], [4.139, 8.991, 5.51], [5.587, 5.997, 12.837], [1.508, 0.203, 11.634], [7.158, 2.754, 10.829], [2.056, 1.378, 8.979], [1.573, 7.988, 10.403], [9.41, 8.241, 9.968], [9.096, 9.417, 16.144], [6.483, 6.958, 10.122], [6.46, 2.991, 13.48], [9.985, 4.914, 10.505], [4.243, 1.881, 14.43], [1.498, 8.148, 5.381], [10.365, 4.466, 8.968], [10.1, 2.455, 12.506], [6.758, 9.815, 5.75], [2.825, 8.132, 7.591], [5.977, 3.375, 9.899], [8.307, 6.558, 8.261], [2.994, 7.885, 5.984], [4.044, 8.046, 10.022], [2.477, 0.479, 10.306], [5.074, 3.26, 14.323], [8.932, 0.849, 6.8], [9.488, 7.622, 12.406], [9.318, 9.075, 5.482], [3.603, 5.219, 7.061], [0.397, 2.699, 7.053], [4.455, 2.186, 7.448], [5.073, 0.924, 6.611], [6.133, 0.741, 12.073], [0.31, 6.159, 10.982], [5.297, 2.321, 8.847], [10.45, 8.149, 7.59], [1.056, 3.74, 8.161], [3.25, 5.908, 11.416], [9.045, 8.014, 8.42], [8.076, 9.159, 7.842], [2.158, 5.755, 23.56], [5.615, 0.334, 16.441], [9.154, 5.755, 23.556], [9.293, 8.662, 18.018], [0.378, 7.264, 17.603], [3.947, 6.061, 19.455], [3.864, 4.599, 17.871], [7.347, 0.829, 19.53], [9.147, 2.946, 23.616], [2.152, 0.505, 23.566], [0.405, 1.797, 23.194], [0.408, 0.543, 21.61], [8.972, 3.536, 18.163], [9.16, 9.634, 22.096], [9.158, 0.506, 23.567], [0.404, 3.269, 21.807], [3.906, 7.045, 23.192], [2.85, 0.052, 15.665], [2.886, 7.093, 15.296], [5.655, 8.195, 23.619], [7.475, 6.149, 19.505], [5.651, 0.504, 23.552], [0.479, 6.044, 19.399], [7.413, 0.538, 21.61], [2.156, 4.382, 22.088], [9.074, 4.643, 19.921], [2.221, 4.612, 19.884], [7.319, 4.749, 17.942], [5.64, 3.463, 18.12], [5.625, 9.955, 19.873], [9.151, 4.38, 22.09], [7.392, 5.791, 21.61], [2.211, 3.432, 18.082], [3.849, 0.712, 19.539], [3.004, 8.206, 12.497], [5.648, 4.385, 22.092], [2.158, 2.947, 23.616], [2.208, 7.129, 19.524], [2.156, 8.197, 23.618], [0.391, 4.386, 18.065], [2.202, 9.941, 20.024], [5.613, 4.634, 19.843], [7.41, 8.515, 21.807], [3.856, 1.906, 17.552], [5.651, 5.753, 23.57], [9.147, 9.915, 19.961], [3.894, 0.536, 21.604], [9.436, 2.781, 16.253], [5.656, 9.626, 22.089], [5.648, 2.945, 23.616], [7.306, 7.998, 13.87], [3.907, 8.512, 21.799], [5.707, 7.238, 19.761], [3.9, 1.796, 23.186], [2.679, 8.831, 14.293], [3.903, 3.259, 21.791], [9.3, 7.164, 19.65], [7.405, 7.044, 23.194], [0.408, 8.515, 21.797], [0.41, 5.792, 21.605], [7.398, 3.265, 21.797], [0.392, 0.593, 19.571], [0.408, 7.049, 23.188], [2.157, 9.633, 22.09], [3.91, 5.788, 21.608], [5.784, 8.568, 18.122], [9.317, 1.901, 19.296], [5.405, 3.963, 15.778], [7.401, 1.799, 23.188], [9.161, 8.195, 23.619], [5.51, 1.98, 19.577], [7.492, 10.032, 18.064], [2.473, 0.304, 12.986], [7.301, 2.224, 17.875], [7.837, 0.764, 16.221], [4.751, 6.248, 15.748], [7.503, 7.497, 17.963], [4.55, 0.459, 13.021], [5.894, 8.192, 16.003], [4.318, 7.15, 17.73], [0.168, 5.037, 15.255], [3.79, 9.867, 17.941], [2.281, 1.678, 14.57], [2.061, 8.689, 18.341], [0.486, 9.901, 18.047], [0.874, 6.781, 15.68], [0.762, 8.483, 14.63], [9.325, 9.167, 13.883], [7.396, 6.884, 12.041], [2.014, 1.894, 19.329]]}, "structure_after_r2SCAN": {"cell_angstrom": [10.5, 10.5, 29.0], "elements": "Si Si O O O Si O Si Si O O Si O O Si O O O O O O Si O O Si Si Si Si O O O Si O O O O Si O Si O O O O O Si O O O Si O O Si O Si O O Si O O O Si O Si O O O O O Si O Si O O O O Hf O Hf O Hf O O Hf O Hf Hf O O Hf O O O Hf O Hf O Hf O O O Hf O Hf O Hf Hf O Hf O O O O O O O O O O O O Hf O O O O Hf Hf O O Hf O O O Hf Hf Hf O Hf O O Hf O O O O O Sm Sm O Mg O O O O Mg Mg O Mg O Sm Sm O", "tags": "011011000100011110110110101111011001110111111100100100111010000011000100212111112222122221121212211111221112212111212121221212121222212221112211111111111111111111", "positions_angstrom": [[5.265, 9.789, 6.436], [7.363, 5.878, 9.351], [4.031, 4.217, 13.454], [4.364, 3.748, 6.841], [8.417, 5.365, 10.541], [0.321, 3.645, 15.317], [2.082, 4.79, 7.492], [4.171, 7.804, 8.45], [0.012, 1.104, 7.163], [0.448, 9.542, 11.765], [4.382, 6.175, 8.169], [0.307, 8.926, 6.172], [2.952, 1.602, 7.646], [7.281, 10.493, 14.302], [6.345, 9.19, 14.565], [8.69, 1.75, 12.734], [4.991, 4.062, 10.988], [5.263, 8.869, 7.814], [10.018, 3.836, 11.68], [4.863, 9.384, 13.941], [6.665, 4.502, 8.962], [2.967, 7.514, 11.065], [1.821, 2.937, 9.37], [0.81, 10.486, 6.275], [4.173, 0.69, 16.542], [8.231, 9.89, 6.409], [0.093, 7.846, 11.08], [4.48, 5.125, 12.136], [1.724, 3.087, 16.013], [0.595, 1.542, 11.628], [0.596, 0.721, 8.661], [7.096, 2.013, 12.227], [0.406, 2.656, 13.931], [3.448, 6.298, 5.8], [4.139, 8.991, 5.51], [5.545, 6.058, 12.938], [1.54, 0.232, 11.592], [7.214, 2.776, 10.789], [2.056, 1.378, 8.979], [1.597, 7.963, 10.362], [9.404, 8.225, 9.978], [9.2, 9.618, 16.062], [6.463, 6.931, 10.112], [6.53, 3.031, 13.423], [9.992, 4.925, 10.485], [4.308, 1.916, 14.362], [1.498, 8.148, 5.381], [10.365, 4.466, 8.968], [10.133, 2.477, 12.462], [6.758, 9.815, 5.75], [2.825, 8.132, 7.591], [5.994, 3.377, 9.892], [8.307, 6.558, 8.261], [2.994, 7.885, 5.984], [4.067, 8.076, 10.018], [2.525, 0.496, 10.29], [5.146, 3.288, 14.275], [8.932, 0.849, 6.8], [9.588, 7.634, 12.419], [9.318, 9.075, 5.482], [3.603, 5.219, 7.061], [0.397, 2.699, 7.053], [4.455, 2.186, 7.448], [5.073, 0.924, 6.611], [6.143, 0.793, 11.976], [0.328, 6.156, 10.968], [5.297, 2.321, 8.847], [10.45, 8.149, 7.59], [1.056, 3.74, 8.161], [3.278, 5.944, 11.429], [9.045, 8.014, 8.42], [8.076, 9.159, 7.842], [2.303, 5.969, 23.444], [5.73, 0.634, 16.313], [9.299, 5.969, 23.44], [9.416, 8.867, 17.914], [0.468, 7.436, 17.494], [4.074, 6.257, 19.339], [3.993, 4.807, 17.733], [7.485, 1.038, 19.413], [9.292, 3.16, 23.5], [2.298, 0.718, 23.45], [0.55, 2.01, 23.078], [0.554, 0.757, 21.494], [9.107, 3.751, 18.065], [9.306, 9.848, 21.98], [9.304, 0.72, 23.451], [0.549, 3.483, 21.691], [4.051, 7.259, 23.076], [2.925, 0.18, 15.624], [2.951, 7.233, 15.267], [5.8, 8.409, 23.503], [7.602, 6.347, 19.392], [5.796, 0.718, 23.436], [0.608, 6.25, 19.279], [7.559, 0.752, 21.494], [2.302, 4.596, 21.972], [9.209, 4.84, 19.811], [2.368, 4.808, 19.765], [7.444, 4.963, 17.814], [5.771, 3.654, 18.002], [5.765, 10.164, 19.786], [9.296, 4.594, 21.974], [7.537, 6.005, 21.494], [2.346, 3.632, 17.962], [3.973, 0.92, 19.422], [3.018, 8.282, 12.462], [5.794, 4.599, 21.976], [2.303, 3.161, 23.5], [2.329, 7.331, 19.407], [2.301, 8.411, 23.502], [0.53, 4.595, 17.939], [2.346, 10.138, 19.904], [5.747, 4.835, 19.729], [7.555, 8.729, 21.691], [3.932, 2.107, 17.435], [5.796, 5.967, 23.454], [9.288, 10.116, 19.845], [4.039, 0.75, 21.488], [9.548, 3.013, 16.155], [5.802, 9.84, 21.973], [5.794, 3.159, 23.5], [7.348, 8.107, 13.883], [4.052, 8.725, 21.683], [5.844, 7.434, 19.689], [4.046, 2.01, 23.07], [2.733, 8.956, 14.259], [4.048, 3.473, 21.675], [9.433, 7.36, 19.566], [7.55, 7.258, 23.078], [0.554, 8.729, 21.681], [0.555, 6.006, 21.489], [7.544, 3.479, 21.681], [0.537, 0.784, 19.451], [0.554, 7.263, 23.072], [2.303, 9.847, 21.974], [4.055, 6.002, 21.492], [5.911, 8.768, 18.07], [9.484, 2.097, 19.154], [5.536, 3.996, 15.702], [7.546, 2.013, 23.072], [9.306, 8.409, 23.503], [5.62, 2.18, 19.452], [7.606, 10.247, 17.962], [2.486, 0.376, 12.95], [7.444, 2.455, 17.822], [7.978, 1.032, 16.054], [4.902, 6.385, 15.596], [7.638, 7.703, 17.881], [4.562, 0.513, 12.91], [5.992, 8.452, 15.989], [4.44, 7.366, 17.661], [0.267, 5.189, 15.06], [3.972, 10.077, 17.837], [2.341, 1.785, 14.499], [2.217, 8.88, 18.193], [0.63, 10.086, 17.932], [0.941, 6.916, 15.585], [0.836, 8.65, 14.599], [9.4, 9.368, 13.74], [7.442, 6.889, 12.061], [2.134, 2.102, 19.219]]}, "notes_on_the_results": {"known_limit": "Where our DFT code holds a lanthanide's 4f shell in the core, it uses pslibrary's PAW files with an added f projector. That projector was set by agreement with VASP, so a repeat in VASP isn't wholly independent. "}, "run_times": ["melt and quench of 2 cells with the learned potential PET-MAD, 64 runs (162 atoms): 2,073 to 5,385 s each on 4 vCPUs (AMD EPYC, Intel Xeon).", "r²SCAN relaxation in our DFT code, 128 runs (162 atoms): 126 to 837 s each on 16 vCPUs (AMD EPYC, Intel Xeon).", "HSE06 single point in our DFT code, 4 runs (162 atoms): 454 to 574 s each on 16 vCPUs (AMD EPYC)."]}